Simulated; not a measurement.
{"title": "A matched pair for the selective deposition of HfO₂: HfCl₄, with SiMe₂Cl₂ as the inhibitor, on Cu(111) and on HfO₂", "precursor": "HfCl₄ [hafnium tetrachloride]", "inhibitor": "SiMe₂Cl₂ [dichlorodimethylsilane]", "series": ["Selective deposition: HfCl₄ [hafnium tetrachloride], after each inhibitor, on two surfaces. The first is bare Cu(111), and the second is amorphous HfO₂ with 6.7 OH per nm²"], "method": "Plane-wave PAW DFT, on periodic slabs. Learned potentials quenched any glass and proposed the poses and paths, and r²SCAN+rVV10 refined the lowest, so it gives the structures, bond lengths and charges. The other functionals' energies are single points on those structures, with hybrids only where the slab has a gap. A lower pose or path may exist, and only a few sorts of first reaction were searched. On a layer those were up to three sorts at what is left of the surface, and one attack on the inhibitor.", "known_errors": "Such calculations failed our test of whether they predict a measured selectivity. A kinetic rule, which we fixed beforehand, turned their energies into a call of growth on one surface, on the other, or with no selectivity. It was right for 22 of 50 published cases (44%), where always saying “no selectivity” is right for 25. Of the 25 selective cases it got 6 and had 3 backwards, and it called 9 of the other 25 selective. Where all the functionals agreed it was right for 19 of 38. On 24 further cases it got 11, as does that same guess. This tests the slabs, the energies and that rule together, and says nothing of any one energy's accuracy. The simpler comparisons of rates that are given here weren't tested themselves, and neither they nor the methods' agreement should be read as a forecast of whether or where a film grows. Each surface is one small, ideal patch, which is taken to stay as it is. A rate is that of the most reactive site that was found, however scarce, so a face with few such sites can seem as reactive as one with many. Steps, grain boundaries, dirt, later reactions, the precursor's decomposition in the gas and the growth of nuclei are left out, so a ratio of first steps' rates isn't a film's selectivity. This method's transition states missed our check against measurements: r²SCAN+rVV10 put 18 of 19, mostly of small molecules on silicon and metals, lower against the gas than experiments do, and was off by 0.38 eV on average (76% of their mean size, or 3.7 decades in a rate at 250 °C), and rev-vdW-DF2 by 0.30 eV (59%). A second check judged r²SCAN+rVV10's mean errors by pass marks that we fixed beforehand. Its measurements are mostly of small molecules, and its desorptions mostly of weakly bound ones, near 200 K. The 55 free-energy barriers to desorption from metals were 22% off, mostly too high, which passes, but is no better than guessing one value for all (rev-vdW-DF2 was 30% off, mostly too low, and misses). Without Au and Ag r²SCAN+rVV10's error is 32%, which would miss. The 31 on bare oxides and graphite were 18% off, which passes (rev-vdW-DF2 was 29% off, and misses). The 20 prefactors of desorption were 1.5 decades off, mostly too high, which only just passes, but is no better than guessing one value for all. The 16 free-energy barriers to a first reaction on metals were 26% off, mostly too low, which misses (rev-vdW-DF2 was 26% off, mostly too low, and misses). The 14 free-energy barriers to a layer's decomposition on metals were 51% off, mostly too high, which misses, and is no better than guessing one value for all (rev-vdW-DF2 was 50% off, and misses). The worst was four times too high, in a perfect layer that left its fragments no free site, and 3 more layers gave no value. The 10 chances that a precursor reacts at a collision were 4.2 decades off, too high in 8, which misses, and is no better than guessing one value for all (rev-vdW-DF2 was 4.0 decades off, too high in 8, and misses). About half of those references are our estimates from the dose that saturates a face, whereas the calculation is for its best site. The 12 chances that H₂ or CH₄ reacts at a collision with a metal were 1.6 decades off, too high in 12, which passes (rev-vdW-DF2 was 1.0 decades off, too high in 10, and passes). The 43 full layers' densities were 27% off, which misses. On metals the outcome was right for 42 of 43 molecules that react on heating, and 18 of 27 that leave whole, which misses. Another 5 of its slowest cases hadn't ended. No rate was checked for a precursor of Mo, Ru or Hf, on a native oxide, or for any precursor on a layer.", "definitions": "Energies are electronic ones, in eV, with no zero-point term. A binding energy, a top and a reaction energy count from the surface and the molecule apart, and are negative where they lie lower. A reaction's top is its highest saddle, or what stands in for one, and its products may lie higher still. Its barrier is that top above the whole molecule's bound state, as it's given. No barrier was searched between that state and the gas or a path's start, so the desorption barrier is taken as the binding's size. A reaction's values are those of the site where its path was followed, and its product may lie lower at another. A table of the fastest reaction's rates takes each method's own fastest at each temperature. Where an earlier saddle is given, though, it does lie between the gas and the bound state, and the top is the highest after it. But on a layer each reaction's way in from the gas was followed too, and gives the top where it's the harder step. A layer's loss counts from the intact layer, with any co-reactant apart. It's that of one of the better-held molecules, so a weaker one may go sooner, and the last ones later. A method that has no value for it is given r²SCAN+rVV10's in the fates. Those and the uptakes are a freshly dosed layer's, before any co-reactant. A star marks what is bound to the surface, and ·H a molecule or ligand that has taken up a hydrogen.", "rates": {"about": "Rates are by transition-state theory, from each named method's energies on r²SCAN+rVV10's structures, with a value for each temperature. The spread is the range of the methods' logarithms. rev-vdW-DF2 and optB88-vdW are close kin, so their agreement shows little. Gases are ideal, with their translation, rigid rotation, symmetry number and spin. Calculated vibrations are r²SCAN+rVV10's harmonic ones, of the whole molecule and of the surface's light atoms that it engages. A small imaginary one counts as real, and any under 50 cm⁻¹ is raised to that. Vibrations from the clean face are r²SCAN+rVV10's harmonic ones for the same sort of state without the inhibitor, so they leave out any entropy that crowding takes. Estimated vibrations come from a rule of ours, which turns a gas's rigid motions into soft vibrations and is fitted to calculated ones, so their prefactors are only typical ones. On 919 calculated states, most of them outside that fit, it misses the free energy's thermal part by 12% on average (about 13-fold in a rate at 280 °C), and by far more with bulky ligands, so it's shifted to match a like calculated state where there is one. Every site is taken to cover 0.2 nm², to match the calculated one, to ignore its neighbours and to trap each molecule that strikes it while it's empty. Desorption follows from that by detailed balance. Where an earlier saddle lies between the gas and the bound molecule, desorption has to cross that too. “At once” marks a constant over kT/h, about 10¹³ s⁻¹, where this theory fails and no spread is given. A reaction's rate is how fast an unreacted site is converted for good, if that were its only reaction. A product can fall back until its by-product leaves, or until a further step uses it up, which is assumed to take a second. Only the time that a site spends unreacted is counted, so a rate can exceed that step's. A layer's group that leaves as a molecule counts as lost only once it's in the gas. An H atom that splits off an arriving molecule on a metal is assumed not to return. The rate includes the wait for a molecule, so it can't exceed the collisions, and methods that all reach that limit may still differ on the barrier. Tunnelling, other conformers and a weakly bound molecule's free gliding are left out, so the spread isn't the whole error. These are single steps on an ideal face, and not rates of growth.", "celsius": [150, 250, 350], "pressures_Pa": {"precursor": 10, "inhibitor": 100}}, "surfaces": {"Cu(111)": {"is": "bare Cu(111)", "work_function_eV": {"r²SCAN+rVV10": 4.93}}, "HfO₂": {"is": "amorphous HfO₂ with 6.7 OH per nm²", "note": "This is one patch of 1.2 nm² of one glass, whose sites differ from each other and from other patches'.", "slab's_band_edges_from_the_vacuum_eV": {"r²SCAN+rVV10": {"highest_filled": -5.69, "lowest_empty": -1.4}, "HSE06-D3(BJ)": {"highest_filled": -6.39, "lowest_empty": -1.07}}}}, "precursor_on_the_clean_surfaces": {"Cu(111)": {"cell": "0.88 nm², 64 atoms before the gas, 4×4 k-points and 510 eV", "whole_molecule": {"held_by": "4 bonds between its Hf and the face's Cu and 3 bonds between its Cl and the face's Cu", "shortest_distances_Å": {"its Hf to the face's Cu": 2.51, "its Cl to the face's Cu": 2.43}, "its_most_stretched_bond": "Hf–Cl, by 8%", "bader_charge_of_the_bound_molecule_e": -0.3, "binding_energy_eV": {"r²SCAN+rVV10": -1.24, "rev-vdW-DF2": -0.72, "optB88-vdW": -0.78, "spread": "0.52 eV (42%)"}, "vibrations": "calculated", "desorption": {"log10_prefactor_per_second_at_250_C": 16.5, "log10_rate_constant_per_second": {"r²SCAN+rVV10": [3.0, 5.6, 7.4], "rev-vdW-DF2": [9.2, 10.6, 11.6], "optB88-vdW": [8.5, 10.1, 11.1], "spread": [6.2, 5.0, 4.2]}}}, "fastest_reaction_by_r²SCAN+rVV10_at_250_C": {"equation": "HfCl₄ → HfCl₃* + Cl*", "doubts": ["Some of these results are doubtful; see the notes after them."], "sort": "scission of its Hf–Cl bond", "lengths_at_its_top_Å": {"Hf–Cl, parting": 2.95}, "bader_charge_of_the_gas's_atoms_at_its_end_e": -0.21, "barrier_eV": {"r²SCAN+rVV10": 0.13, "rev-vdW-DF2": 0.08, "optB88-vdW": 0.08, "spread": "0.05 eV (38%)"}, "top_eV": {"r²SCAN+rVV10": -1.11, "rev-vdW-DF2": -0.64, "optB88-vdW": -0.7, "spread": "0.47 eV (42%)"}, "reaction_energy_eV": {"r²SCAN+rVV10": -1.19, "rev-vdW-DF2": -0.71, "optB88-vdW": -0.77, "spread": "0.48 eV (40%)"}, "vibrations": "calculated", "log10_prefactor_per_second_at_250_C": 12.8, "notes_on_the_results": {"doubts": ["By r²SCAN+rVV10 at 250 °C its product mostly falls back, so its rate rests on the assumed further step, and would be higher if that is quicker, as when its parts move apart on the metal or one of them desorbs."]}}, "log10_rate_of_the_fastest_reaction_per_site_per_second": {"r²SCAN+rVV10": [0.0, -1.4, -3.1], "rev-vdW-DF2": [-4.6, -6.1, -7.0], "optB88-vdW": [-3.9, -5.5, -6.5], "spread": [4.6, 4.7, 3.9]}}, "HfO₂": {"cell": "1.19 nm², 105 atoms before the gas, 1×1 k-points and 540 eV", "whole_molecule": {"held_by": "2 bonds between its Hf and the face's O, 1 bond between its Cl and the face's Hf and 2 hydrogen bonds between its Cl and the face's H", "shortest_distances_Å": {"its Hf to the face's O": 2.13, "its Cl to the face's Hf": 2.75, "its Cl to the face's H": 2.24}, "its_most_stretched_bond": "Hf–Cl, by 9%", "bader_charge_of_the_bound_molecule_e": -0.12, "binding_energy_eV": {"r²SCAN+rVV10": -2.85, "rev-vdW-DF2": -2.36, "optB88-vdW": -2.59, "HSE06-D3(BJ)": -3.03, "ωB97M-V": -3.01, "spread": "0.67 eV (24%)"}, "vibrations": "calculated", "desorption": {"log10_prefactor_per_second_at_250_C": 17.6, "log10_rate_constant_per_second": {"r²SCAN+rVV10": [-15.0, -8.7, -4.5], "rev-vdW-DF2": [-9.2, -4.1, -0.6], "optB88-vdW": [-11.9, -6.3, -2.5], "HSE06-D3(BJ)": [-17.2, -10.5, -6.0], "ωB97M-V": [-16.9, -10.3, -5.9], "spread": [8.0, 6.4, 5.4]}}}, "fastest_reaction_by_r²SCAN+rVV10_at_250_C": {"equation": "O–H* + HfCl₄ → O–HfCl₃* + HCl", "sort": "exchange of its Cl with the face's O–H", "lengths_at_its_top_Å": {"O–H, parting": 1.39, "H–Cl, forming": 1.43, "Hf–O, forming": 1.88}, "barrier_eV": {"r²SCAN+rVV10": 1.2, "rev-vdW-DF2": 1.05, "optB88-vdW": 1.1, "HSE06-D3(BJ)": 1.26, "ωB97M-V": 1.41, "spread": "0.36 eV (30%)"}, "top_eV": {"r²SCAN+rVV10": -1.64, "rev-vdW-DF2": -1.31, "optB88-vdW": -1.49, "HSE06-D3(BJ)": -1.77, "ωB97M-V": -1.6, "spread": "0.46 eV (28%)"}, "desorption_barrier_of_the_by_product_eV": {"r²SCAN+rVV10": 0.39, "rev-vdW-DF2": 0.37, "optB88-vdW": 0.41, "HSE06-D3(BJ)": 0.42, "ωB97M-V": 0.34, "spread": "0.08 eV (21%)"}, "vibrations": "calculated", "log10_prefactor_per_second_at_250_C": 12.5}, "log10_rate_of_the_fastest_reaction_per_site_per_second": {"r²SCAN+rVV10": [-0.6, 1.9, 3.5], "rev-vdW-DF2": [1.3, 3.3, 4.0], "optB88-vdW": [0.7, 2.9, 3.9], "HSE06-D3(BJ)": [-1.3, 1.3, 3.1], "ωB97M-V": [-1.5, 0.0, 2.0], "spread": [2.8, 3.3, 2.0]}, "other_reactions": [{"equation": "HfCl₄ → HfCl₃* + Cl*", "r²SCAN+rVV10": {"top_eV": -2.27, "reaction_energy_eV": -2.65}, "notes_on_the_results": {"doubts": ["At 250 °C its product mostly falls back."]}}]}}, "inhibitor_on_the_clean_surfaces": {"Cu(111)": {"cell": "0.88 nm², 64 atoms before the gas, 4×4 k-points and 510 eV", "whole_molecule": {"held_by": "no bond or hydrogen bond, going by distances", "shortest_distances_Å": {"its Cl to the face's Cu": 3.0}, "bader_charge_of_the_bound_molecule_e": -0.02, "binding_energy_eV": {"r²SCAN+rVV10": -0.55, "rev-vdW-DF2": -0.39, "optB88-vdW": -0.52, "spread": "0.16 eV (29%)"}, "vibrations": "calculated"}, "fastest_reaction_by_r²SCAN+rVV10_at_250_C": {"equation": "SiMe₂Cl₂ → SiC₂H₆Cl* + Cl*", "sort": "a reaction in which its Si–Cl bond parts", "lengths_at_its_top_Å": {"Si–Cl, parting": 2.21}, "bader_charge_of_the_gas's_atoms_at_its_end_e": -0.62, "reaction_energy_eV": {"r²SCAN+rVV10": -1.2, "rev-vdW-DF2": -0.73, "optB88-vdW": -0.75, "spread": "0.47 eV (39%)"}, "vibrations": "calculated", "log10_prefactor_per_second_at_250_C": 12.4}, "other_reactions": [{"equation": "SiMe₂Cl₂ → SiMe₂Cl* + Cl*", "r²SCAN+rVV10": {"reaction_energy_eV": -1.17}}, {"equation": "SiMe₂Cl₂ → C₂H₅Cl₂Si* + H*, by C–H scission", "doubts": ["Some of these results are doubtful; see the notes after them."], "r²SCAN+rVV10": {"reaction_energy_eV": -0.23}, "notes_on_the_results": {"doubts": ["Its reaction energy is that of a lower form of the product, to which no way was calculated."]}}]}}, "inhibitor_layers": {"Cu(111)": {"form": "a layer of SiC₂H₆Cl and Cl from SiMe₂Cl₂, held by Si–Cu and Cl–Cu bonds (SiMe₂Cl₂ → SiC₂H₆Cl* + Cl*)", "molecules_in_the_cell": 3, "molecules_per_nm2": 2.0, "height_Å": 4.1, "bonds_to_the_face_of_its_largest_fragment": {"Si–Cu": {"for_each_molecule": 2.0, "mean_Å": 2.48}, "Cl–Cu": {"for_each_molecule": 1.0, "mean_Å": 2.57}}, "share_of_the_face_hidden_from_above": 0.86, "widest_opening_from_above_Å": 1.3, "widest_opening_with_one_missing_Å": 6.6, "energy_of_adding_the_first_eV": {"r²SCAN+rVV10": -1.19, "rev-vdW-DF2": -0.73, "optB88-vdW": -0.75, "spread": "0.46 eV (39%)"}, "notes_on_the_results": {"doubts": ["By r²SCAN+rVV10 this form wouldn't be taken up in 100 s at 100 Pa and then stay for a second, between 100 and 300 °C, so the layer may not form."]}}, "HfO₂": {"form": "a layer of SiC₂H₆Cl from SiMe₂Cl₂, held by Si–O bonds, in place of some of the face's H (SiMe₂Cl₂ + H* → SiC₂H₆Cl* + HCl)", "molecules_in_the_cell": 4, "molecules_per_nm2": 3.3, "height_Å": 3.1, "bonds_to_the_face": {"Si–O": {"for_each_molecule": 1.0, "mean_Å": 1.63}}, "share_of_the_face_hidden_from_above": 0.86, "widest_opening_from_above_Å": 2.3, "widest_opening_with_one_missing_Å": 2.9, "face's_protons_left_in_the_cell": {"O–H": 4}, "energy_of_adding_the_first_eV": {"r²SCAN+rVV10": -0.65, "rev-vdW-DF2": -0.56, "optB88-vdW": -0.69, "HSE06-D3(BJ)": -0.73, "ωB97M-V": -0.7, "spread": "0.17 eV (26%)"}, "loss_by_heat": {"equation": "C₂H₆ClOSi* + H* → C₂H₇ClOSi", "doubts": ["Some of these results are doubtful; see the notes after them."], "top_eV": {"r²SCAN+rVV10": 0.78, "rev-vdW-DF2": 0.6, "optB88-vdW": 0.58, "HSE06-D3(BJ)": 0.78, "ωB97M-V": 0.8, "spread": "0.22 eV (28%)"}, "vibrations": "calculated", "log10_rate_per_molecule_per_second": {"r²SCAN+rVV10": [1.8, 5.2, 7.2], "rev-vdW-DF2": [5.5, 7.8, 8.9], "optB88-vdW": [2.8, 6.0, 8.1], "HSE06-D3(BJ)": [0.3, 4.0, 6.4], "ωB97M-V": [-0.2, 3.5, 6.0], "spread": [5.7, 4.3, 2.9]}, "notes_on_the_results": {"doubts": ["Its saddle is very loose, or another motion's.", "The layer is crowded, in that its weakest molecule gains 0.7 eV less than a lone one in r²SCAN+rVV10. Any one molecule's loss can relieve that, so a fast loss may only thin the layer."]}}}}, "precursor_on_a_full_layer": {"Cu(111)": "It wasn't calculated, since this layer isn't shown to stay at any of these temperatures, by any of the methods.", "HfO₂": {"note": "These take the layer as given, though r²SCAN+rVV10 doesn't show it to stay at 150 or 250 or 350 °C.", "cell": "1.19 nm², with 141 atoms in the slab and its layer, 1×1 k-points and a cutoff of 540 eV", "whole_molecule": {"held_by": "bonding of its Hf to an inhibitor's Cl", "shortest_distances_Å": {"its Hf to an inhibitor's Cl": 2.82}, "height_of_its_Hf_above_the_undisturbed_layer's_highest_heavy_atom_Å": -0.4, "bader_charge_of_the_bound_molecule_e": -0.04, "binding_energy_eV": {"r²SCAN+rVV10": -0.69, "rev-vdW-DF2": -0.56, "optB88-vdW": -0.82, "HSE06-D3(BJ)": -0.87, "ωB97M-V": -0.81, "spread": "0.31 eV (45%)"}, "vibrations": "estimated", "desorption": {"log10_prefactor_per_second_at_250_C": 18.2, "log10_rate_constant_per_second": {"r²SCAN+rVV10": [10.2, 11.8, 12.8], "rev-vdW-DF2": [11.7, 12.9, "at once"], "optB88-vdW": [8.6, 10.4, 11.7], "HSE06-D3(BJ)": [8.0, 9.9, 11.2], "ωB97M-V": [8.7, 10.5, 11.8], "spread": [3.7, 3.0, null]}}}, "fastest_reaction_by_r²SCAN+rVV10_at_250_C": {"equation": "O–H* + HfCl₄ → O–HfCl₃* + HCl", "doubts": ["Some of these results are doubtful; see the notes after them."], "sort": "exchange of its Cl with the face's O–H", "lengths_at_its_top_Å": {"O–H, parting": 1.44, "H–Cl, forming": 1.41, "Hf–O, forming": 2.11}, "barrier_eV": {"r²SCAN+rVV10": 2.01, "rev-vdW-DF2": 2.07, "optB88-vdW": 2.11, "HSE06-D3(BJ)": 2.1, "ωB97M-V": 1.99, "spread": "0.12 eV (6%)"}, "top_eV": {"r²SCAN+rVV10": 1.33, "rev-vdW-DF2": 1.51, "optB88-vdW": 1.28, "HSE06-D3(BJ)": 1.22, "ωB97M-V": 1.17, "spread": "0.34 eV (26%)"}, "desorption_barrier_of_the_by_product_eV": {"r²SCAN+rVV10": 0.26, "rev-vdW-DF2": 0.25, "optB88-vdW": 0.31, "HSE06-D3(BJ)": 0.28, "ωB97M-V": 0.26, "spread": "0.06 eV (23%)"}, "vibrations": "from the clean face and estimated", "log10_prefactor_per_second_at_250_C": 13.1, "notes_on_the_results": {"doubts": ["Other bonds changed too, or an inhibitor was pushed up, and the energies include that."]}}, "log10_rate_of_the_fastest_reaction_per_site_per_second": {"r²SCAN+rVV10": [-16.8, -13.8, -11.8], "rev-vdW-DF2": [-18.9, -15.5, -13.2], "optB88-vdW": [-16.3, -13.4, -11.4], "HSE06-D3(BJ)": [-15.6, -12.8, -11.0], "ωB97M-V": [-15.0, -12.4, -10.6], "spread": [3.9, 3.1, 2.6]}, "other_reactions": [{"equation": "HfCl₄ → HfCl₃* + Cl*", "doubts": ["Some of these results are doubtful; see the notes after them."], "r²SCAN+rVV10": {"top_eV": 1.1, "reaction_energy_eV": 0.58}, "notes_on_the_results": {"doubts": ["At 250 °C its product mostly falls back.", "Its saddle wasn't followed down to the reactants and the products.", "Other bonds changed too, or an inhibitor was pushed up, and the energies include that."]}}]}}, "precursor_on_a_layer_with_one_molecule_missing": {"Cu(111)": "It wasn't calculated, since this layer isn't shown to stay at any of these temperatures, by any of the methods.", "HfO₂": {"note": "These take the layer as given, though r²SCAN+rVV10 doesn't show it to stay at 150 or 250 or 350 °C.", "cell": "1.19 nm², with 132 atoms in the slab and its layer, 1×1 k-points and a cutoff of 540 eV", "whole_molecule": {"held_by": "bonding of its Hf to the face's O, bonding of its Cl to the face's Hf, bonding of its Hf to an inhibitor's Cl and hydrogen bonding of its Cl to the face's H", "shortest_distances_Å": {"its Hf to an inhibitor's Cl": 2.72, "its Cl to the face's Hf": 2.71, "its Hf to the face's O": 2.1}, "height_of_its_Hf_above_the_undisturbed_layer's_highest_heavy_atom_Å": 0.0, "bader_charge_of_the_bound_molecule_e": -0.09, "binding_energy_eV": {"r²SCAN+rVV10": -1.22, "optB88-vdW": -1.1, "HSE06-D3(BJ)": -1.32, "ωB97M-V": -1.4}, "vibrations": "estimated", "desorption": {"log10_prefactor_per_second_at_250_C": 17.9, "log10_rate_constant_per_second": {"r²SCAN+rVV10": [3.6, 6.4, 8.2], "rev-vdW-DF2": [7.7, 9.6, 10.9], "optB88-vdW": [5.1, 7.5, 9.2], "HSE06-D3(BJ)": [2.4, 5.4, 7.4], "ωB97M-V": [1.5, 4.6, 6.8], "spread": [6.2, 5.0, 4.1]}}}, "fastest_reaction_by_r²SCAN+rVV10_at_250_C": {"equation": "O–H* + HfCl₄ → O–HfCl₃* + HCl", "sort": "exchange of its Cl with the face's O–H", "lengths_at_its_top_Å": {"O–H, parting": 1.78, "H–Cl, forming": 1.33, "Hf–O, forming": 1.96}, "barrier_eV": {"r²SCAN+rVV10": 1.17, "rev-vdW-DF2": 1.0, "optB88-vdW": 0.98, "HSE06-D3(BJ)": 1.18, "ωB97M-V": 1.27, "spread": "0.29 eV (25%)"}, "top_eV": {"r²SCAN+rVV10": -0.05, "rev-vdW-DF2": 0.12, "optB88-vdW": -0.12, "HSE06-D3(BJ)": -0.15, "ωB97M-V": -0.14, "spread": "0.27 eV"}, "vibrations": "calculated and from the clean face and estimated", "log10_prefactor_per_second_at_250_C": 13.1}, "log10_rate_of_the_fastest_reaction_per_site_per_second": {"r²SCAN+rVV10": [-0.9, -0.4, -0.4], "rev-vdW-DF2": [-2.2, -2.0, -1.8], "optB88-vdW": [0.6, 0.3, 0.1], "HSE06-D3(BJ)": [0.0, 0.6, 0.4], "ωB97M-V": [-1.8, 0.4, 0.3], "spread": [2.8, 2.6, 2.2]}, "other_reactions": [{"equation": "HfCl₄ → HfCl₃* + Cl*", "doubts": ["Some of these results are doubtful; see the notes after them."], "r²SCAN+rVV10": {"top_eV": -0.17, "reaction_energy_eV": -1.19}, "notes_on_the_results": {"doubts": ["At 250 °C its product mostly falls back.", "Its saddle is so flat that the precursor's and the reacting atoms' vibrations show no unstable mode, so it may be only a shoulder.", "Other bonds changed too, or an inhibitor was pushed up, and the energies include that."]}}, {"equation": "O–[C₂H₆ClSi]* + HfCl₄ → O–HfCl₃* + [C₂H₆ClSi]Cl, where the inhibitor's group is in square brackets", "doubts": ["Some of these results are doubtful; see the notes after them."], "notes_on_the_results": {"doubts": ["Its saddle wasn't followed down to the reactants and the products.", "Other bonds changed too, or an inhibitor was pushed up, and the energies include that."]}}]}}, "comparison": {"about": "These are calculated steps on ideal slabs, and no forecast of whether or where a film grows, even where the methods agree. A rule that we built on such steps called 22 of 50 published cases of selective deposition rightly (44%), where always saying “no selectivity” gets 25. What follows comes from the same states as the rates above. The precursor's uptake is how often an empty site gains it for at least a second. Where the bound molecule stays that long, every collision is assumed to count, less any that a calculated saddle before that state turns back. Otherwise it's the collisions times the chance of its likeliest reaction that leaves its central atom there. It has a range where a product can fall back or carry that atom off, or where the whole molecule, if it ignored its neighbours, would fill most sites but leaves within a second, as the further step that uses that state up takes a second or no time. Where r²SCAN+rVV10 has a by-product leave within that second, its calculated exit is the further step, and gives no range. By our own criterion the inhibitor stays where a lone molecule takes the layer's form within 100 s at 100 Pa, and then can't return to the gas within a second. A form that loses an H to a metal, or an acidic one to a bare metallic nitride's N or a metal's adsorbed O (whose hop to the metal is assumed), stays instead unless it's over 0.2 eV uphill in free energy, with that H adsorbed or gone as H₂ at 0.1 Pa, and always where we lack the H's energy. The layer is then taken to be complete, unless heat removes one of its molecules, or takes one over the top of a scission on a metal (other than a β hydrogen's), within a second, which may only thin it, and the precursor then has no rate. Nor has it where a form that wouldn't last crosses such a top, or loses one of two fragments other than H, sooner than it returns to the gas. Otherwise, where no form stays the surface is taken to be clean, though a few molecules may still break there, and where only another form does, whose layer wasn't calculated, the precursor has no rate. A layer is full by our own cut-off on what a further molecule gains, and a missing molecule's site is as it was before the inhibitor came. Further bonds, cross-links and reactions of a molecule's leftover ligands are left out, and only a few sorts of loss were searched. A form that has given off a by-product is assumed not to return, though on a hydroxylated oxide it might, by taking a neighbouring OH's proton.", "the_inhibitor's_fate": {"Cu(111)": {"r²SCAN+rVV10": ["reacts too slowly to stay", "reacts too slowly to stay", "doesn't stay"], "rev-vdW-DF2": ["reacts too slowly to stay", "doesn't stay", "doesn't stay"], "optB88-vdW": ["reacts too slowly to stay", "doesn't stay", "doesn't stay"]}, "HfO₂": {"r²SCAN+rVV10": ["thins or decomposes", "thins or decomposes", "thins or decomposes"], "rev-vdW-DF2": ["thins or decomposes", "thins or decomposes", "thins or decomposes"], "optB88-vdW": ["thins or decomposes", "thins or decomposes", "thins or decomposes"], "HSE06-D3(BJ)": ["thins or decomposes", "thins or decomposes", "thins or decomposes"], "ωB97M-V": ["stays", "thins or decomposes", "thins or decomposes"]}}, "log10_of_the_precursor's_uptake_on_Cu(111)_over_that_on_HfO₂": {"without the inhibitor": {"r²SCAN+rVV10": ["-3.0 to 0.0", "-5.5 to 0.0", "-7.2 to 0.0"], "rev-vdW-DF2": ["-8.8 to 0.0", "-10.2 to 0.0", "-11.1 to -0.1"], "optB88-vdW": ["-8.1 to 0.0", "-9.6 to 0.0", "-10.6 to 0.0"], "spread": [5.8, 4.7, 3.9]}}, "at_250_C": {"the inhibitor": "By r²SCAN+rVV10, on Cu(111) the inhibitor reacts too slowly to stay, and on HfO₂ it thins or decomposes. On Cu(111) the inhibitor would react in about 10^2.4 s, so a longer dose or a slightly lower barrier would leave some of it. On HfO₂ heat removes a better-held molecule of the layer in very roughly 10^-5 s (C₂H₆ClOSi* + H* → C₂H₇ClOSi, +1.6 eV), which may only thin it, as it's crowded. What that leaves can differ from the calculated gap.", "without the inhibitor": "By r²SCAN+rVV10, on Cu(111) the precursor is taken up by reacting (HfCl₄ → HfCl₃* + Cl*), at about 10^-1 s⁻¹, or at about 10^4 s⁻¹ if that product, which can fall back, is used up at once. On HfO₂ the precursor binds by 2.8 eV and stays, and is assumed to be taken up at every collision, which is an upper limit, as any barrier on its way in is left out. Its calculated uptake is left undecided between the two by all 3 methods."}}, "run_times": {"about": "Measured hours of all the calculations that this pair draws on, most of which other records share. A card is a GPU.", "programs": ["dft", "dft", "PET-MAD-S 1.6.0", "simple-dftd3 1.7"], "r²SCAN+rVV10": {"core_hours": 1133.08}, "rev-vdW-DF2": {"core_hours": 136.58}, "optB88-vdW": {"core_hours": 136.84}, "HSE06-D3(BJ)": {"core_hours": 261.73, "card_hours": 0.05}, "ωB97M-V": {"core_hours": 901.94, "card_hours": 0.14}, "searches, and other runs": {"core_hours": 384.34, "card_hours": 0.27}}}